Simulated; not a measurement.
{"formula": "Hf6RuTe2", "space_group": "P-62m", "property": "plasma frequency and Fermi velocity", "method": {"name": "r²SCAN", "program": "The DFT code and BoltzTraP2 26.3.1", "known_error": "In our tests on 28 metals, its plasma frequencies missed the measured ones by 13% in the median and were mostly too high, most of all in the magnets Fe and FeSn, at 1.7 and 2.6 times the measured."}, "notes": ["BoltzTraP2 interpolated the bands from 120 irreducible k-points. The sums over the Fermi surface are at 300 K, without spin–orbit coupling. The plasma frequency is Drude's, unscreened. All electrons are taken to have one mean free path λ, which isn't calculated. Correlations that make electrons heavier are left out."], "structure": {"cell": {"a": 7.806, "c": 3.562}, "sites": [["Hf", "3f", 0.402, 0, 0], ["Hf", "3g", 0.7517, 0, 0.5], ["Ru", "1a", 0, 0, 0], ["Te", "2d", "1/3", "2/3", 0.5]], "relaxed_in": "r²SCAN", "starting_structure": "a calculated one from the Open Quantum Materials Database"}, "values": {"plasma_frequency_eV": 3.66, "rms_fermi_velocity_1e5_m_per_s": 4.67, "resistivity_times_mean_free_path_1e-16_ohm_m2": 17.7, "lowest_plasma_frequency_eV": 1.97, "highest_plasma_frequency_eV": 5.69, "resistivity_times_mean_free_path_along_best_axis_1e-16_ohm_m2": 7.51, "resistivity_times_mean_free_path_along_worst_axis_1e-16_ohm_m2": 54.3}, "ground_state": {"method": "r²SCAN", "program": "dft", "energy_above_hull_meV_per_atom": 68, "magnetic_order": "none"}, "notes_on_the_results": {"notes": ["The plasma frequency is 1.97 eV in the ab plane and 5.69 along c, with a root mean square of 3.66. On their own k-mesh, these sums have 0.49 states per eV and atom at the Fermi level.", "The resistivity times λ is 54.3 × 10⁻¹⁶ Ω m² in the ab plane and 7.51 along c, with a harmonic mean of 17.7."]}, "run_times": {"this_property": ["r²SCAN single point with band energies (9 atoms, 275 k-points, bands at 49 k-points): 65 s on 4 vCPUs (Intel Xeon).", "r²SCAN single point with band energies, 2 runs (9 atoms, 275 k-points): 18 s (bands at 120 k-points) and 21 s (bands at 320 k-points) on 16 vCPUs.", "BoltzTraP2, band interpolation and Boltzmann transport, 2 runs (9 atoms, 8 bands): 3 s (49 irreducible k-points) and 4 s (120 irreducible k-points) on 4 vCPUs (Intel Xeon).", "Together these used 15 vCPU-minutes."]}}